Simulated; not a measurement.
{"formula": "Sc5Au2Ga2", "space_group": "Cmce", "property": "Bader charges", "method": {"name": "r²SCAN, with Bader's analysis of the density", "program": "our DFT code", "known_error": "In our tests on over 100 crystals, our DFT code's and VASP's mean charges of an element differed by 0.01 e in the median, and by about 0.3 e at most, in perchlorates, where our DFT code's match a calculation with all the electrons."}, "notes": ["Sites are numbered by element in the order of the structure's list, and are given only where an element's atoms differ by 0.05 e or more.", "A Bader charge is not an oxidation state: in a salt it's usually smaller, and in an alloy it also counts how the atoms share the space.", "Our own script averages the atoms' charges, and gives any maximum of the density on a bond between two like atoms of a non-metal or metalloid to those atoms.", "Electrons between the atoms, as in an electride, count as an atom's unless the density has a maximum there.", "The values leave out spin–orbit coupling."], "structure": {"cell": {"a": 14.732, "b": 7.083, "c": 7.083}, "sites": [["Sc", "4a", 0, 0, 0], ["Sc", "16g", 0.1359, 0.1803, 0.3271], ["Au", "8d", 0.2105, 0, 0], ["Ga", "8f", 0, 0.1238, 0.624]], "relaxed_in": "r²SCAN", "starting_structure": "a calculated one from the Alexandria database"}, "values": {"mean_charges_e": {"Sc": 1.55, "Au": -1.99, "Ga": -1.88}, "charges_of_unlike_sites_e": {"Sc1": 1.5, "Sc2": 1.56}, "mean_basin_volumes_Å3": {"Sc": 12.1, "Au": 33.8, "Ga": 28.2}}, "ground_state": {"method": "r²SCAN", "program": "our DFT code", "energy_above_hull_meV_per_atom": 30, "magnetic_order": "none"}, "run_times": {"this_property": ["Our DFT code, r²SCAN single point with Bader charges (18 atoms, 300 k-points): 24 s on 16 vCPUs (Intel Xeon)."]}}